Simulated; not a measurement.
{"formula": "Zr5AgPb3", "space_group": "P6_3/mcm", "property": "vacancy", "of": {"defect": "Zr vacancy", "site": ["Zr", "6g", 0.2796, 0, 0.25], "charge": 0}, "method": {"name": "r²SCAN supercell, relaxed in a fixed cell", "program": "dft", "known_error": "In 25 pure metals the vacancy's energy was 0.3 eV from the measured one on average and up to 1.1 eV off; no alloy or metallic compound was checked, and of magnetic compounds only two oxides, whose O vacancies were 0.3 and 0.9 eV too high."}, "notes": ["It is in a supercell of 54 atoms that repeats every 10.7 Å.", "In the compound the chemical potential of Zr is at most its element's, and wherever it is lower, the vacancy costs less by as much.", "An element's sites are numbered in the order in which the structure lists them.", "The values leave out spin–orbit coupling."], "structure": {"cell": {"a": 8.839, "c": 5.971}, "sites": [["Zr", "4d", "1/3", "2/3", 0], ["Zr", "6g", 0.2796, 0, 0.25], ["Ag", "2b", 0, 0, 0], ["Pb", "6g", 0.622, 0, 0.25]], "relaxed_in": "r²SCAN", "starting_structure": "a calculated one from the Materials Project"}, "values": {"formation_energy_with_its_atom_put_in_its_element_eV": 1.13, "the_same_with_no_atom_moved_eV": 1.95, "element_as": "ω-Zr (space group P6/mmm, lower in r²SCAN than its usual form)", "change_of_net_moment_muB": 0.2}, "ground_state": {"method": "r²SCAN", "program": "dft", "energy_above_hull_meV_per_atom": 0, "magnetic_order": "none"}, "notes_on_the_results": {"notes": ["Of the sites that DFT relaxed, the cheapest is Zr2.", "Relaxing moves the nearest atoms: 2 Ag by 0.54 Å inwards on average; 5 Pb by between 0.23 Å inwards and 0.03 Å outwards. The distances that shorten by 0.4 Å or more, to under 3.6 Å, are 6 Ag–Pb from 3.66 to 3.17 Å.", "A learned potential (PET-OMat) gave DFT its first guess, and found no other low minimum by pushing the atoms around this vacancy. From the undistorted crystal, DFT reached the same energy. A further site was relaxed only with that potential, which puts Zr1 higher, though it can misrank them."]}, "run_times": {"this_property": ["The learned potential PET-OMat, relaxations of a supercell with a vacancy (53 atoms, 2 defect positions): 25 s on 16 vCPUs (AMD EPYC).", "r²SCAN relaxation in a fixed cell, 5 runs (3×3×3 k-mesh): from 52 s (53 atoms, 5 steps) to 7.4 min (53 atoms, spin-polarised, 2 steps) on 16 vCPUs, summing to 15 min.", "r²SCAN single point, 7 runs: from 21 s (18 atoms, 384 k-points) to 19 min (53 atoms, 128 k-points, spin-polarised) on 16 vCPUs, summing to 49 min.", "r²SCAN single point (18 atoms, 81 k-points): 10 s on 4 vCPUs (AMD EPYC).", "Together these used 17 vCPU-hours.", "Its runs, timed or not, include those on the perfect crystal, but not any shared ones behind its element's energy."]}}